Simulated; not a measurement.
{"material": "anatase TiO₂ with 1 Sr for Ti and 2 interstitial H in 8 formula units, in the lowest arrangement found, stress-free", "wanted": "its permittivity, soft modes and gap, as a capacitor's dielectric", "series": ["anatase TiO₂ with 1 Sr for Ti in 8 formula units, made neutral, in the lowest arrangement found, stress-free: what makes it neutral changes", "anatase TiO₂ with 1 M for Ti and 2 interstitial H in 8 formula units, in the lowest arrangement found, stress-free: M changes", "anatase TiO₂ with n times 1 Sr for Ti and 2 interstitial H, in the lowest arrangement found, stress-free: the share changes"], "method": "Plane-wave PAW DFT in VASP 6.6.1 (a patched build, r10), at 0 K and without spin, in a neutral periodic cell, Ti₇SrH₂O₁₆. It has a cutoff of 600 eV, mostly the GW potentials, a correction for Pulay stress, and 8 k-points, moved a quarter of a step off Γ. The learned potential PET-MAD relaxed all 78 distinct arrangements of the added and missing atoms. It then searched for distortions from 222 shaken starts, and PBEsol relaxed its lowest 6 minima and went on from the lowest. The arrangements had two searches, of which the second and longer favoured symmetric ones, and replaced the first only if PBEsol put it 3 meV per formula unit lower. Each functional relaxed the atoms and the lattice itself, and went on downhill wherever a vibration at Γ was unstable, alone or with a strain, whose stiffness was taken from the learned potential. So only distortions with this cell's period were tried. Force constants are by central differences: along all 75 directions in PBEsol, and along the soft and polar ones (15 in r²SCAN+rVV10 and 17 in the LDA) in the others, with PBEsol's between the rest. Optical permittivities and Born charges are by perturbation theory, which VASP doesn't have for meta-GGAs. So each permittivity that is labelled r²SCAN+rVV10 has that functional's structure and forces, but PBEsol's optical part and Born charges on that structure. For fields of 1 MV/cm, the atoms are relaxed at fixed strain under the field's forces on their zero-field Born charges, with the symmetry that the field leaves. Gaps are on a finer mesh through Γ. A hybrid's is for the r²SCAN+rVV10 structure, as PBEsol's gap there plus the hybrid's change from it on a coarse mesh. The dielectric-dependent hybrid is PBE0 with its share of exact exchange set to 1 over PBEsol's mean optical permittivity there.", "definitions": "Permittivities are relative and at fixed strain, for one domain with classical ions at 0 K, and have no part from moving walls, hopping defects or carriers. a, b and c are the conventional axes of the ideal anatase structure, as this cell deforms them. Where it shears them, values along a, b and c are along the three perpendicular directions that lie nearest to them. A mean is a third of the trace. A numerical range is for every force constant being 0.1 eV/Å² stiffer or softer, and a permittivity is given as over a value where a direction that carries a dipole is too flat to resolve. The permittivity between two fields is the change in electric displacement over the change in field, each applied to the relaxed cell. An axis's soft mode is the lowest transverse vibration that gives at least a tenth of the ions' permittivity along it, or else the one that gives most. Where several give about a tenth, a slight change in the forces can change which that is. A negative frequency is an imaginary one. A polar distortion is one that allows a polarisation which the ions on their ideal sites wouldn't, and may be only a dopant's off-centring. Shifts are from the nearest ideal sites, less the anions' mean shift. Their polarisation has no part from the electrons, and includes that of the atoms that move around a dopant or vacancy, which isn't ferroelectricity. Space groups hold within 0.012 Å, and coordinations are Hoppe's effective ones. A cell's framework is the bonds of the cations on Ti's sites, up to 1.3 times each one's mean length. The cell counts as its phase while it keeps most of the ideal framework's bonds, gains few others, and keeps roughly its shape, so it may be tilted, distorted, or rebuilt around a dopant.", "known_errors": ["Against measurements, where the first method is judged by marks that were set beforehand. In these checks alone, a cell with any polar distortion counts as having a 1/ε of 0, since none of the measured crystals is ferroelectric.", "1/ε of rutile, anatase, SnO₂ and GeO₂ at room temperature, in r²SCAN+rVV10, PBEsol and the LDA: 7 values are off by a mean 27%, 31% and 21%, or with signs −23%, −31% and −19% (mark 20%). That misses.", "1/ε of rutile, titanates and BaZrO₃ under 50 K, in r²SCAN+rVV10, PBEsol and the LDA: 6 values are off by a mean 32%, 49% and 31%, or with signs −27%, −49% and −2.7% (mark 20%). That misses.", "1/ε between undoped oxides or their axes, in r²SCAN+rVV10, PBEsol and the LDA: 20 changes are off by 23%, 24% and 26% of their mean size (mark 50%); the sign is right in 20, 20 and 20 of 20 (mark 80%). That passes. Scored again afterwards, with each polar cell's own permittivity: 20 changes are off by 24%, 26% and 26% of their mean size; the sign is right in 20, 19 and 20 of 20.", "1/ε with doping or alloying, in rutile, perovskites and MgO, where Al in rutile has only a sign, in r²SCAN+rVV10, PBEsol and the LDA: 7 changes are off by 132%, 122% and 136% of their mean size (mark 50%); the sign is right in 8, 5 and 7 of 10 (mark 80%). That misses. Scored again afterwards, with each polar cell's own permittivity: 7 changes are off by 62%, 72% and 63% of their mean size; the sign is right in 8, 6 and 7 of 10.", "SrTiO₃'s permittivity between ±1 MV/cm at room temperature, from a fit that is probably extrapolated, and which of two directions in rutile a field lowers more, in r²SCAN+rVV10, PBEsol and the LDA: 1 value is off by 39%, 54% and 17%, or with signs 39%, 54% and 17% (mark 30%); the sign is right in 1, 1 and 1 of 1 (mark 100%). That misses.", "Undoped oxides' soft modes at room temperature, in r²SCAN+rVV10, PBEsol and the LDA: 11 values are off by a mean 17%, 27% and 15%, or with signs −14%, −27% and −9% (mark 15%). That misses.", "Undoped oxides' lattice constants at room temperature, in r²SCAN+rVV10, PBEsol and the LDA: 12 values are off by a mean 0.2%, 0.3% and 1.2%, or with signs −0.2%, −0.3% and −1.2% (mark 0.5%). That passes.", "Undoped oxides' optical permittivity, which for the first method is PBEsol's on its structure, in r²SCAN+rVV10, PBEsol and the LDA: 7 values are off by a mean 15%, 16% and 15%, or with signs 15%, 16% and 15% (mark 10%). That misses.", "Undoped oxides' gaps, mostly optical ones, in HSE06, the dielectric-dependent hybrid, r²SCAN+rVV10, PBEsol and the LDA: 18 values are off by a mean 8%, 6%, 29%, 42% and 40%, or with signs −2.6%, 3.0%, −29%, −42% and −40% (mark 10%); 11 changes are off by 38%, 20%, 38%, 48% and 43% of their mean size (mark 50%); the sign is right in 10, 11, 10, 9 and 10 of 11 (mark 80%). That passes.", "A ferroelectric cell's permittivity is that of one frozen domain. So a dopant or strain that makes it more polar can lower it here, and yet raise it at room temperature, by bringing the Curie point nearer. No such permittivity has a check against measurements.", "A finer k-mesh moved a soft mode's force constant by up to 0.1 eV/Å² in rutile, anatase and SrTiO₃, which is about 3% of a permittivity of 100, and 30% of one of 1,000. Equivalent axes can differ by as much. Four cases were repeated whole on finer meshes, which moved their gaps by under 1%.", "In the first 63 repeats in Quantum ESPRESSO, with other potentials, PBEsol's 1/ε differed by a median 3%. Soft crystals differed more: KTaO₃'s permittivity was about 330 here and 2,500 there, and BaO's 109 and 75.", "A doped cell is one arrangement, and not an average over them. So the arrangement, and the cell's shape, can decide the sign of a change, and of a trend with the share.", "The learned potential slightly favours polar forms. Of the first 135 cells that were searched again from another seed, two ended lower, by 1 and 4 meV per formula unit. "], "static_permittivity_along_a_b_c": {"r²SCAN+rVV10": [35.1, 35.1, 23.8], "PBEsol": [36.8, 36.8, 25.0], "LDA": [33.9, 33.9, 22.4]}, "mean_static_permittivity": {"r²SCAN+rVV10": 31.3, "PBEsol": 32.9, "LDA": 30.1}, "principal_static_permittivities": {"r²SCAN+rVV10": [23.7, 33.0, 37.3], "PBEsol": [24.9, 34.5, 39.2], "LDA": [22.4, 31.3, 36.5]}, "optical_permittivity_along_a_b_c": {"PBEsol on the r²SCAN+rVV10 structure": [5.82, 5.82, 5.34], "PBEsol": [5.83, 5.83, 5.35], "LDA": [5.92, 5.92, 5.39]}, "along b (the most polarisable axis in PBEsol)": {"static_permittivity's_numerical_range": {"r²SCAN+rVV10": [34.5, 35.9], "PBEsol": [36.2, 37.7], "LDA": [33.0, 35.7]}, "permittivity_between_fields_of_±1_MV_per_cm": {"r²SCAN+rVV10": 34.9, "PBEsol": 36.7, "LDA": 33.8}, "polarisation_gained_in_each_field_uC_per_cm2": {"r²SCAN+rVV10": [3.01, 3.0], "PBEsol": [3.17, 3.15], "LDA": [2.93, 2.87]}, "energy_stored_in_each_field_J_per_cm3": {"r²SCAN+rVV10": [1.49, 1.49], "PBEsol": [1.58, 1.57], "LDA": [1.47, 1.44]}}, "soft_mode_along_a_b_c_per_cm": {"r²SCAN+rVV10": [262, 262, 258], "PBEsol": [249, 249, 249], "LDA": [270, 270, 261]}, "its_share_of_the_ions'_permittivity": {"r²SCAN+rVV10": [0.17, 0.17, 0.16], "PBEsol": [0.1, 0.1, 0.14], "LDA": [0.18, 0.18, 0.15]}, "the_cell's_lowest_and_highest_optical_vibration_per_cm": {"PBEsol": [57, 3311]}, "gap_eV": {"r²SCAN+rVV10": 2.49, "PBEsol": 2.11, "LDA": 2.13, "HSE06": 3.68, "dielectric-dependent hybrid": 3.73}, "dielectric-dependent_hybrid's_share_of_exact_exchange": 0.177, "space_group": {"r²SCAN+rVV10": "P2, whose arrangement is itself polar", "PBEsol": "P2, whose arrangement is itself polar", "LDA": "P2, whose arrangement is itself polar"}, "a_b_c_A": {"r²SCAN+rVV10": [3.755, 3.755, 10.644], "PBEsol": [3.748, 3.748, 10.649], "LDA": [3.707, 3.707, 10.573]}, "angles_deg": {"r²SCAN+rVV10": [89.0, 91.0, 90.0], "PBEsol": [88.9, 91.1, 90.0], "LDA": [88.8, 91.2, 90.0]}, "volume_per_formula_unit_A3": {"r²SCAN+rVV10": 37.51, "PBEsol": 37.38, "LDA": 36.3}, "mean_polar_shift_of_Ti_along_a_b_c_A": {"r²SCAN+rVV10": [-0.029, -0.029, 0.0], "PBEsol": [-0.029, -0.029, 0.0], "LDA": [-0.025, -0.025, 0.0]}, "polarisation_of_the_ions'_shifts_by_formal_charges_uC_per_cm2": {"r²SCAN+rVV10": 3.4, "PBEsol": 3.2, "LDA": 2.1}, "what_explains_them_in_r²SCAN+rVV10": {"by_element": {"Ti": {"mean_bond_A": 1.931, "shortest_bond_A": 1.818, "coordination": 5.6, "largest_shift_A": 0.27, "mean_PBEsol_born_charge_along_a_b_c_e": [6.03, 6.03, 5.45]}, "Sr": {"mean_bond_A": 2.468, "shortest_bond_A": 2.432, "coordination": 5.9, "largest_shift_A": 0.16, "mean_PBEsol_born_charge_along_a_b_c_e": [2.48, 2.48, 2.82]}, "O": {"largest_shift_A": 1.0, "mean_PBEsol_born_charge_along_a_b_c_e": [-2.87, -2.87, -2.6]}, "H": {"mean_bond_A": 0.974, "shortest_bond_A": 0.974, "coordination": 1.0, "largest_shift_A": 0.93, "mean_PBEsol_born_charge_along_a_b_c_e": [0.6, 0.6, 0.32]}}, "framework's_bonds": {"ideal": 48, "lost": 2, "new": 0}, "valence_edge": {"over_the_mean_potential_at_the_oxygen_cores_eV": 122.6, "elements'_shares": {"O": 0.98}}, "conduction_edge": {"over_the_mean_potential_at_the_oxygen_cores_eV": 125.09, "elements'_shares": {"Ti": 0.96}}}, "changes": {"from": "anatase TiO₂, stress-free", "1000 over the mean static permittivity": {"r²SCAN+rVV10": 10.9, "PBEsol": 11.1, "LDA": 10.9, "methods_agree_on_the_sign": "yes"}, "the permittivity between fields of ±1 MV/cm along the most polarisable axis": {"r²SCAN+rVV10": -22.4, "PBEsol": -25.9, "LDA": -19.3, "methods_agree_on_the_sign": "yes"}, "the gap, in eV": {"r²SCAN+rVV10": -0.06, "PBEsol": -0.03, "LDA": 0.02, "HSE06": -0.01, "dielectric-dependent hybrid": 0.23, "methods_agree_on_the_sign": "no"}}, "r²SCAN+rVV10_structure": {"cell_A": [[3.755, 3.755, -0.001], [3.755, -3.755, -0.073], [0.086, -0.09, -10.643]], "fractional_positions": {"Ti": "0.9848 0.5096 0.5219; 0.4942 0.0010 0.5257; 0.2247 0.2500 0.2500; 0.9848 0.9904 0.9781; 0.2410 0.7500 0.7500; 0.7542 0.2500 0.7500; 0.4942 0.4990 0.9743", "Sr": "0.7181 0.7500 0.2500", "O": "0.0209 0.4515 0.3421; 0.9920 0.5066 0.7084; 0.9920 0.9934 0.7916; 0.4275 0.0444 0.3444; 0.3244 0.1613 0.9703; 0.3244 0.3387 0.5297; 0.5009 0.9974 0.7135; 0.0209 0.0485 0.1579; 0.2108 0.8024 0.5619; 0.2108 0.6976 0.9381; 0.5009 0.5026 0.7865; 0.7901 0.2232 0.5617; 0.7118 0.7715 0.0111; 0.7118 0.7285 0.4889; 0.7901 0.2768 0.9383; 0.4275 0.4556 0.1556", "H": "0.4537 0.4684 0.5229; 0.4537 0.0316 0.9771"}}, "run_times": ["a search with the learned potential PET-MAD (26 atoms): 205 s on 16 vCPUs (AMD EPYC).", "a search with the learned potential PET-MAD (26 atoms): 272 s on 32 vCPUs (AMD EPYC).", "PBEsol relaxation in VASP, 7 runs (26 atoms): 172 to 877 s each on 16 vCPUs (AMD EPYC, Intel Xeon).", "PBEsol forces on displaced atoms in VASP, 4 runs (26 atoms): 795 to 1,383 s each on 16 vCPUs (AMD EPYC, Intel Xeon).", "r²SCAN+rVV10 relaxation in VASP (26 atoms): 948 s on 16 vCPUs (AMD EPYC).", "PBEsol permittivity and Born charges by perturbation theory in VASP, 2 runs (26 atoms): 790 to 863 s each on 16 vCPUs (AMD EPYC).", "r²SCAN+rVV10 forces on displaced atoms in VASP, 4 runs (26 atoms): 518 to 1,266 s each on 16 vCPUs (AMD EPYC, Intel Xeon).", "r²SCAN+rVV10 relaxation under constant forces in VASP, 2 runs (26 atoms): 805 to 975 s each on 16 vCPUs (AMD EPYC).", "r²SCAN+rVV10 levels on a fine mesh in VASP (26 atoms): 663 s on 16 vCPUs (AMD EPYC).", "PBEsol relaxation under constant forces in VASP, 2 runs (26 atoms): 144 to 217 s each on 16 vCPUs (AMD EPYC, Intel Xeon).", "PBEsol levels on a fine mesh in VASP, 2 runs (26 atoms): 393 to 426 s each on 16 vCPUs (AMD EPYC).", "LDA relaxation in VASP (26 atoms): 196 s on 16 vCPUs (AMD EPYC).", "LDA forces on displaced atoms in VASP, 3 runs (26 atoms): 94 to 1,084 s each on 16 vCPUs (AMD EPYC, Intel Xeon).", "LDA permittivity and Born charges by perturbation theory in VASP (26 atoms): 891 s on 16 vCPUs (AMD EPYC).", "LDA relaxation under constant forces in VASP, 2 runs (26 atoms): 180 to 202 s each on 16 vCPUs (AMD EPYC).", "LDA levels on a fine mesh in VASP (26 atoms): 374 s on 16 vCPUs (AMD EPYC).", "HSE06 single point in VASP (26 atoms): 558 s on 32 vCPUs (Intel Xeon).", "dielectric-dependent hybrid single point in VASP (26 atoms): 710 s on 32 vCPUs (Intel Xeon)."]}